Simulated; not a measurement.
{"formula": "Sr2CoRh2", "space_group": "Immm", "property": "electric field gradients and quadrupole couplings", "method": {"name": "r²SCAN", "program": "dft", "known_error": "In our tests on 74 crystals, none a known magnet or with a U, 83 quadrupole couplings lay typically 10% from the measured ones, but small ones can be far off, and in four salts with nearly degenerate d orbitals Fe's Mössbauer splittings were mostly 1.6 to 3 times too large."}, "notes": ["The gradients are for atoms at rest. Vzz is the tensor's principal value of largest size. A coupling is the size of eQVzz/h, for the isotope's tabulated quadrupole moment Q (Stone, IAEA, INDC(NDS)-0833, 2021).", "The remaining notes are on the crystal's structure and ground state.", "r²SCAN puts the magnetic metals Cr, Fe and Co too low in energy beside many of their compounds, so one that has been made can seem unstable, most of all where that element is among its competing phases.", "r²SCAN can give a metal moments that are too large, or that the real one lacks, and can choose the wrong order."], "caution": "Some of these results are doubtful; see the notes after them.", "values": {"sites": {"Sr": {"Vzz_1e21_V_per_m2": -7.39, "asymmetry": 0.58, "isotope": "87Sr", "quadrupole_coupling_size_MHz": 54.5, "highest_NQR_line_MHz": 8.83}, "Co": {"Vzz_1e21_V_per_m2": -0.64, "asymmetry": 0.83, "Vzz_axis": "along a", "isotope": "59Co", "quadrupole_coupling_size_MHz": 6.45, "highest_NQR_line_MHz": 1.28}, "Rh": {"Vzz_1e21_V_per_m2": -5.93, "asymmetry": 0.42}}}, "structure": {"cell": {"a": 4.213, "b": 5.504, "c": 9.493}, "sites": [["Sr", "4i", 0, 0, 0.3013], ["Co", "2b", 0, 0.5, 0.5], ["Rh", "4g", 0, 0.2542, 0]], "relaxed_in": "r²SCAN", "starting_structure": "a calculated one from the Alexandria database"}, "ground_state": {"method": "r²SCAN", "program": "dft", "energy_above_hull_meV_per_atom": 52, "magnetic_order": "antiferromagnetic"}, "notes_on_the_results": {"notes": ["At Co, a coarser mesh of k-points changes the gradient by 6%.", "By Löwdin's projections, Co's d orbitals hold 7.57 electrons, and dxy + dx²−y² − (dxz + dyz)/2 − dz² is +0.19, with z along the axis of Vzz. These counts move charge from anions to cations, so they compare only between sites with like neighbours, and to about 0.03 electron. A positive imbalance makes Vzz more positive, but uneven p orbitals, which aren't counted, often outweigh it.", "At Sr and Rh, a coarser mesh of k-points may change the gradient by up to a quarter, or by 0.04 × 10²¹ V/m² where it is small.", "The gradients are those of the magnetic state, whose order, uneven filling of the orbitals or slight distortion can give a site a gradient or an asymmetry that the structure's symmetry forbids. Where it makes a site's atoms differ, the largest is given. Vzz runs from −7.39 to −7.15 at Sr and from −5.93 to −5.33 at Rh. An NQR line leaves out the hyperfine field of that order, which would split it.", "Where the asymmetry is near 1, Vzz's sign and axis say little.", "The remaining notes are on the crystal's structure and ground state.", "In its magnetic order, a distortion shifts atoms by up to 0.01 Å, which is averaged out in the structure that is given."]}, "run_times": {"this_property": ["r²SCAN single point with electric field gradients, 2 runs (20 atoms, spin-polarised): 2.7 min (432 k-points) and 17 min (216 k-points) on 16 vCPUs (AMD EPYC).", "r²SCAN single point, with its SCF unconverged (20 atoms, 256 k-points, spin-polarised): 4.8 min on 16 vCPUs (AMD EPYC).", "r²SCAN single point (20 atoms, 256 k-points, spin-polarised): 11 min on 16 vCPUs (AMD EPYC).", "Together these used 9.5 vCPU-hours."]}}